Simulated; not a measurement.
{"subject": "A step of wet etching: the Si–H bond of Si(OSiH₃)(SiH₃)₂–H, attacked in water by OH⁻, with 3 further water molecules", "context": "The cluster is a free molecule that stands for one site of silicon's native oxide, with no lattice to hold it. The etchant is met in TMAH, KOH and ammonia baths. Clusters and etchants are crossed systematically, so this needn't be a workable etch, and one step's rate isn't a film's etch rate.", "cluster_smiles": "[SiH3]O[Si:1]([SiH3])([SiH3])[H:2]", "etchant_smiles": "[OH-:3]", "numbered_atoms": "1 is the centre, 2 leaves it, and 3 or an atom like it attacks. Protons on N, O, S and halogens are free to move, so the names are of the starting forms.", "total_charge": -1, "method": {"search": "A learned potential (OrbMol-v2), with a correction for the solvent that we fitted to DFT, searched at random for the complexes, intermediates and saddles, with protons passing directly or by way of the other molecules. It kept only paths on which the named etchant breaks the named bond, though a water may bind the centre too, and which leave the cluster's other bonds whole. So an attack by another of the molecules, on another bond or on a capping group may be faster. Most of that search ran on a quicker network that we taught to copy the potential, which then refined the lowest. All structures are closed shells, so no path by way of radicals, or of the solid's own electrons and holes, was searched.", "structures_and_vibrations": "B3LYP-D4 in PySCF, in a C-PCM continuum of water with SMD's radii (but at least 2 Å for metals), then converged the lowest candidates, followed each saddle downhill to both its ends by relaxations in short steps, and gave the vibrations, by differences of its forces. Its basis is def2-SVP on H to F, and def2-TZVP on heavier atoms without the main groups' f functions, with diffuse functions on N, chalcogens and halogens. Every structure, vibration and energy here is from DFT or beyond. ", "energies": "Final energies are single points by PySCF, in the def2-TZVPD basis with density fitting, in SMD's continuum of water at 25 °C, with SMD18's radii for Br and I and at least 2 Å for each metal. Elements past Kr have def2's scalar-relativistic core potentials, and there is no other relativity, no spin–orbit coupling and no counterpoise correction. The second continuum is C-PCM, with 1.2 times the van der Waals radii (1.32 Å for H, and at least 2.4 Å for metals) and no surface tensions. The values in a vacuum are on the same structures. There most ions with two or more negative charges don't bind their last electrons, which only the basis holds in. CCSD(T) is a composite estimate of its basis limit in a vacuum, with ωB97M-V's solvation energy added: Hartree–Fock in quadruple zeta, MP2's correlation extrapolated from triple and quadruple zeta (both by PySCF), and Psi4's DLPNO-CCSD(T) less its local MP2 in triple zeta, with its normal cut-offs, but for a tight one on pairs and looser ones on triples. The bases are jun-cc-pV(n+d)Z for H, B to F and Al to Cl, cc-pwCVnZ for the d block, and aug-cc-pwCVnZ less its highest diffuse shell for the heavier p block, with core potentials from Cu on. The d block's outer cores and the heavier p block's d shells are correlated, and other cores are frozen. On 14 small reactions of ours, the local approximation was 0.014 eV (0.6% of their mean size) from canonical CCSD(T) on average, and at most 0.04 eV (3%), and bound every complex a little too weakly.", "charges_and_bond_orders": "Charges, Wiberg's bond orders (both in intrinsic atomic orbitals) and frontier levels are ωB97M-V's in SMD. Atoms are numbered by their lines in that point's own structure, and angles are in degrees.", "free_energies": "A free energy adds to each method's energy the zero-point and thermal terms of a rigid rotor and harmonic oscillator, with Grimme's free-rotor entropy for soft modes, at 1 mol/L. Each state is the lowest arrangement that was found for it, with no symmetry number or entropy of conformers, so values are for one bond. Changes of conformer and of hydrogen bonds, the moves of protons away from an intermediate's centre or within the reactants' and products' complexes, and a metal's uptake of water are all taken to be fast.", "barriers_and_rates": "The barrier is the largest rise in free energy along the path, from the separate reactants, their complex, or any intermediate that is reached before that rise's top. B3LYP-D4, with estimated thermal terms, judges which minima off the path are so reached. But where such a minimum seemed deep enough to raise the barrier, and its way in lay within about 30 kJ/mol of that top, ωB97M-V at 25 °C settles it for all methods. Every method's barrier is along the path that is lowest by ωB97M-V, which needn't be its own lowest. Rates are Eyring's, with no tunnelling or recrossing. The continuum is that of pure water at 25 °C at every temperature, which is a rough stand-in for a hot or concentrated bath, and its own entropy is counted in the energy. Bringing molecules together costs a gas's entropy here, so a barrier from the separate reactants probably grows too fast with temperature, by roughly 15 kJ/mol in 100 K, and these rates give no reliable activation energy."}, "known_errors": "These calculations missed their check against measurements, in every method. On 31 measured rates of molecules in water, ωB97M-V's barriers are 13 kJ/mol (17%) off on average, which is over a hundredfold in rate. It orders 49 of 53 clearly different pairs of molecules' rates rightly, but its differences are about as far off as the measured ones are large. Against 19 etch rates of Si, Ge and their compounds, each taken as one site's barrier, it's 27 kJ/mol (30%) off, and orders only 16 of 21 clear pairs rightly, so it doesn't predict selectivities. Its 22 activation energies are 30 kJ/mol (51%) too low on average. No molecule tested an oxidation, fluoride's attack on Si, or any bond of Si or Ge but Si–O, and nothing tested HfO₂, ZrO₂, a low-k film or any III–V compound but AlN. For Si–Si and Si–H bonds, ωB97M-V's barriers are 4 kJ/mol (5%) off on average against five etch rates of silicon, in baths with no oxidant. Water's own path also runs in such a bath, so a barrier above water's doesn't mean that this etchant slows the step. In our own tests, three new searches in place of the one, with an earlier and less thorough way of following them up, moved 102 barriers by 4 kJ/mol (6%) on average, 13 of them by over 10, and by at most 26. Converging and vibrating the structures again in a triple-zeta basis on every atom moved 21 smaller cases' barriers by 1.2 kJ/mol (1.4%) on average, and by at most 4. The forces leave out the grid's response. Adding it, on a finer grid, moved 34 structures' free energies by 0.3 kJ/mol on average (0.4% of a typical barrier), and by at most 3.", "separate_reactants": {"about": "The zero of every level is the cluster alone at 1 mol/L, and the etchant together with its waters at 1 mol/L, each in the continuum.", "cluster": {"centre": "Si3", "centre's_charge": 0.69, "centre's_neighbours": [{"atoms": "Si3–H9", "group": "H, which leaves", "length_ang": 1.487, "bond_order": 0.92, "charge": -0.14}, {"atoms": "Si3–O2", "group": "O(Si)", "length_ang": 1.66, "bond_order": 0.72, "charge": -1.01, "hydrogen_bonds_accepted": 0, "angle_from_the_leaving_atom": 107}, {"atoms": "Si3–Si4", "group": "SiH₃", "length_ang": 2.354, "bond_order": 0.96, "charge": 0.35, "angle_from_the_leaving_atom": 109}, {"atoms": "Si3–Si5", "group": "SiH₃", "length_ang": 2.353, "bond_order": 0.96, "charge": 0.36, "angle_from_the_leaving_atom": 110}], "highest_filled_eV": -9.36, "lowest_empty_eV": 0.817}, "etchant_with_its_waters": {"molecules": "OH⁻ + 3 H₂O", "highest_filled_eV": -9.85}}, "mechanism": "associative: the centre takes a new group, and the bond breaks afterwards", "lowest_path_found": [{"point": "the reactants' complex", "molecules": "Si₄H₁₀O + OH⁻ + 3 H₂O", "free_energy_at_25_C_kJ_per_mol": {"ωB97M-V": 36.5, "PBE0-D3(BJ)": 36.8, "r²SCAN-D4": 35.3, "LC-ωPBE-D3(BJ)": 37.9, "CCSD(T)": 38.9, "ωB97M-V in C-PCM": 43.1}, "energy_without_thermal_terms_by_ωB97M-V_kJ_per_mol": -24.3, "centre": "Si3", "centre's_charge": 0.66, "centre's_neighbours": [{"atoms": "Si3–H6", "group": "H, which leaves", "length_ang": 1.485, "bond_order": 0.92, "charge": -0.13}, {"atoms": "Si3–O2", "group": "O(Si)", "length_ang": 1.669, "bond_order": 0.71, "charge": -1.0, "hydrogen_bonds_accepted": 1, "angle_from_the_leaving_atom": 107}, {"atoms": "Si3–Si4", "group": "SiH₃", "length_ang": 2.354, "bond_order": 0.96, "charge": 0.35, "angle_from_the_leaving_atom": 110}, {"atoms": "Si3–Si5", "group": "SiH₃", "length_ang": 2.352, "bond_order": 0.96, "charge": 0.36, "angle_from_the_leaving_atom": 110}]}, {"point": "saddle 1", "what": "Between the two ends of its descents, Si3–O8 forms and H21 moves from O8 to O7.", "unstable_mode_per_cm": "362i", "that_mode_mostly_changes": ["O7–H21", "O8–H21"], "free_energy_at_25_C_kJ_per_mol": {"ωB97M-V": 33.0, "PBE0-D3(BJ)": 36.9, "r²SCAN-D4": 30.4, "LC-ωPBE-D3(BJ)": 38.0, "CCSD(T)": 41.7, "ωB97M-V in C-PCM": 30.9}, "energy_without_thermal_terms_by_ωB97M-V_kJ_per_mol": -29.5, "note": "By ωB97M-V, with the thermal terms, it lies under a neighbouring minimum, and so is no barrier from that side.", "centre": "Si3", "centre's_charge": 0.68, "centre's_neighbours": [{"atoms": "Si3–H6", "group": "H, which leaves", "length_ang": 1.479, "bond_order": 0.92, "charge": -0.14}, {"atoms": "Si3–O2", "group": "O(Si)", "length_ang": 1.698, "bond_order": 0.64, "charge": -1.03, "hydrogen_bonds_accepted": 0, "angle_from_the_leaving_atom": 102}, {"atoms": "Si3–Si4", "group": "SiH₃", "length_ang": 2.345, "bond_order": 0.96, "charge": 0.36, "angle_from_the_leaving_atom": 114}, {"atoms": "Si3–Si5", "group": "SiH₃", "length_ang": 2.344, "bond_order": 0.96, "charge": 0.36, "angle_from_the_leaving_atom": 115}, {"atoms": "Si3–O8", "group": "OH₂", "length_ang": 2.558, "bond_order": 0.13, "charge": -0.81, "hydrogen_bonds_accepted": 1, "angle_from_the_leaving_atom": 74}], "other_changing_bonds": [{"atoms": "O7–H21", "length_ang": 1.307, "bond_order": 0.36}, {"atoms": "O8–H21", "length_ang": 1.135, "bond_order": 0.51}]}, {"point": "intermediate 1", "what": "an adduct", "molecules": "Si₄H₁₁O₂⁻ + 3 H₂O", "free_energy_at_25_C_kJ_per_mol": {"ωB97M-V": 7.1, "PBE0-D3(BJ)": 15.9, "r²SCAN-D4": 13.0, "LC-ωPBE-D3(BJ)": 15.0, "CCSD(T)": 14.7, "ωB97M-V in C-PCM": 3.4}, "energy_without_thermal_terms_by_ωB97M-V_kJ_per_mol": -69.8, "centre": "Si3", "centre's_charge": 0.72, "centre's_neighbours": [{"atoms": "Si3–H6", "group": "H, which leaves", "length_ang": 1.484, "bond_order": 0.9, "charge": -0.17}, {"atoms": "Si3–O2", "group": "O(Si)", "length_ang": 1.884, "bond_order": 0.43, "charge": -1.03, "hydrogen_bonds_accepted": 1, "angle_from_the_leaving_atom": 87}, {"atoms": "Si3–Si4", "group": "SiH₃", "length_ang": 2.355, "bond_order": 0.94, "charge": 0.33, "angle_from_the_leaving_atom": 119}, {"atoms": "Si3–Si5", "group": "SiH₃", "length_ang": 2.358, "bond_order": 0.94, "charge": 0.31, "angle_from_the_leaving_atom": 122}, {"atoms": "Si3–O7", "group": "OH", "length_ang": 1.863, "bond_order": 0.46, "charge": -0.91, "hydrogen_bonds_accepted": 1, "angle_from_the_leaving_atom": 86}]}, {"point": "saddle 2", "what": "Between the two ends of its descents, Si3–H6 breaks, H20 moves from O7 to O9 and H23 moves from O9 to H6.", "unstable_mode_per_cm": "1246i", "that_mode_mostly_changes": ["H6–H23", "O9–H23"], "free_energy_at_25_C_kJ_per_mol": {"ωB97M-V": 36.4, "PBE0-D3(BJ)": 34.9, "r²SCAN-D4": 23.5, "LC-ωPBE-D3(BJ)": 44.3, "CCSD(T)": 48.2, "ωB97M-V in C-PCM": 29.1}, "energy_without_thermal_terms_by_ωB97M-V_kJ_per_mol": -22.9, "centre": "Si3", "centre's_charge": 1.01, "centre's_neighbours": [{"atoms": "Si3–H6", "group": "H₂, which leaves", "length_ang": 2.246, "bond_order": 0.15, "charge": -0.36}, {"atoms": "Si3–O2", "group": "O(Si)", "length_ang": 1.685, "bond_order": 0.65, "charge": -1.02, "hydrogen_bonds_accepted": 0, "angle_from_the_leaving_atom": 175}, {"atoms": "Si3–Si4", "group": "SiH₃", "length_ang": 2.34, "bond_order": 0.93, "charge": 0.32, "angle_from_the_leaving_atom": 71}, {"atoms": "Si3–Si5", "group": "SiH₃", "length_ang": 2.339, "bond_order": 0.93, "charge": 0.33, "angle_from_the_leaving_atom": 71}, {"atoms": "Si3–O7", "group": "OH", "length_ang": 1.675, "bond_order": 0.72, "charge": -0.9, "hydrogen_bonds_accepted": 1, "angle_from_the_leaving_atom": 86}], "other_changing_bonds": [{"atoms": "H6–H23", "length_ang": 1.053, "bond_order": 0.43}, {"atoms": "O9–H23", "length_ang": 1.198, "bond_order": 0.44}], "other_imaginary_modes_counted_as_real_per_cm": ["9i"]}, {"point": "the products' complex", "molecules": "Si₄H₉O₂⁻ + H₂ + 3 H₂O", "free_energy_at_25_C_kJ_per_mol": {"ωB97M-V": -92.1, "PBE0-D3(BJ)": -81.4, "r²SCAN-D4": -95.3, "LC-ωPBE-D3(BJ)": -85.3, "CCSD(T)": -93.1, "ωB97M-V in C-PCM": -93.1}, "energy_without_thermal_terms_by_ωB97M-V_kJ_per_mol": -128.4, "centre": "Si3", "centre's_charge": 1.08, "centre's_neighbours": [{"atoms": "Si3–H6", "group": "H₂, which leaves", "length_ang": 3.494, "bond_order": 0, "charge": -0.01}, {"atoms": "Si3–O2", "group": "O(Si)", "length_ang": 1.671, "bond_order": 0.67, "charge": -1.02, "hydrogen_bonds_accepted": 0}, {"atoms": "Si3–Si4", "group": "SiH₃", "length_ang": 2.366, "bond_order": 0.89, "charge": 0.27}, {"atoms": "Si3–Si5", "group": "SiH₃", "length_ang": 2.362, "bond_order": 0.9, "charge": 0.29}, {"atoms": "Si3–O9", "group": "O", "length_ang": 1.604, "bond_order": 0.93, "charge": -1.02, "hydrogen_bonds_accepted": 3}], "imaginary_modes_counted_as_real_per_cm": ["7i"]}], "barrier": {"at_25_C_kJ_per_mol": {"ωB97M-V": 36.5, "PBE0-D3(BJ)": 36.9, "r²SCAN-D4": 35.3, "LC-ωPBE-D3(BJ)": 44.3, "CCSD(T)": 48.2, "ωB97M-V in C-PCM": 43.1}, "range_over_the_methods_kJ_per_mol": 12.9, "that_range_as_percent_of_ωB97M-V's_barrier": 35, "by_ωB97M-V_it_runs": "from the separate reactants to the reactants' complex", "its_parts_by_ωB97M-V_kJ_per_mol": {"energy_in_a_vacuum": -32.4, "the_continuum": 8.1, "zero_point_energy": 8.3, "thermal_enthalpy": 1.4, "minus_T_times_entropy": 51.1}, "the_same_rise_by_the_structures'_B3LYP-D4_kJ_per_mol": 35.9}, "rates": [{"celsius": 25, "barrier_by_ωB97M-V_kJ_per_mol": 36.5, "log10_of_the_rate_per_second_with_1_mol_per_L_of_etchant": {"ωB97M-V": 6.4, "PBE0-D3(BJ)": 6.3, "r²SCAN-D4": 6.6, "LC-ωPBE-D3(BJ)": 5.0, "CCSD(T)": 4.3, "ωB97M-V in C-PCM": 5.2}}, {"celsius": 80, "barrier_by_ωB97M-V_kJ_per_mol": 47.4, "log10_of_the_rate_per_second_with_1_mol_per_L_of_etchant": {"ωB97M-V": 5.9, "PBE0-D3(BJ)": 5.8, "r²SCAN-D4": 6.2, "LC-ωPBE-D3(BJ)": 4.7, "CCSD(T)": 4.1, "ωB97M-V in C-PCM": 5.1}}], "net_reaction": {"about": "That bond's reaction with the neutral reagent, between separate molecules in the continuum with no explicit water, each at 1 mol/L but for water, which is pure. Against eight measured equilibria, ωB97M-V's net reactions are 28 kJ/mol (109%) too favourable for the four in which HF replaces a borate's OH, and 6 (47%) off on average for the rest.", "smiles": "O + [SiH3]O[SiH]([SiH3])[SiH3] >> O[Si]([SiH3])([SiH3])O[SiH3] + [H][H]", "free_energy_at_25_C_kJ_per_mol": {"ωB97M-V": -73.6, "PBE0-D3(BJ)": -65.1, "r²SCAN-D4": -77.5, "LC-ωPBE-D3(BJ)": -69.0, "CCSD(T)": -71.5, "ωB97M-V in C-PCM": -81.1}, "energy_without_thermal_terms_by_ωB97M-V_kJ_per_mol": -61.5}, "other_saddles_or_held_points": {"about": "These are the structures' own B3LYP-D4 energies, with no thermal terms, above the reactants' complex. None is on the paths above.", "list": [{"between": ["the products' complex", "an intermediate with the bond broken and a new group on the centre"], "is_a_saddle": true, "energy_kJ_per_mol": 17.9, "changing_bonds_ang": ["H–H 1.07", "O–H 1.04", "O–H 1.51", "O–H 1.19"]}, {"between": ["intermediate 1", "a side reaction's product"], "is_a_saddle": true, "energy_kJ_per_mol": 18.2, "changing_bonds_ang": ["Si–H 1.96", "Si–H 1.99"]}, {"between": ["intermediate 1", "an intermediate with the bond broken and a new group on the centre"], "is_a_saddle": false, "energy_kJ_per_mol": 26.3, "changing_bonds_ang": ["Si–H 3.02"]}]}, "starts_in_the_search": 8425, "doubts": ["Some of these results are doubtful; see the notes after them."], "series": ["Si–H, with SiH₃ or OSiH₃ on the centre, in which what changes is the number of OSiH₃ groups on the centre", "Si(OSiH₃)(SiH₃)₂–H with each etchant"], "structures_ang": {"the separate cluster": ["Si -1.988 0.115 1.607", "O -0.361 0.259 1.408", "Si 0.910 0.146 0.347", "Si 0.977 -1.999 -0.621", "Si 0.717 1.803 -1.314", "H -2.421 -1.257 1.243", "H -2.692 1.095 0.742", "H -2.300 0.384 3.029", "H 2.152 0.371 1.133", "H 2.162 -2.101 -1.514", "H 1.068 -3.056 0.421", "H -0.248 -2.240 -1.430", "H 0.690 3.165 -0.717", "H -0.537 1.604 -2.089", "H 1.871 1.711 -2.247"], "the reactants' complex": ["Si -0.562 1.759 -1.951", "O -0.369 0.265 -1.267", "Si -1.113 -0.746 -0.167", "Si -1.483 0.382 1.865", "Si -3.144 -1.522 -1.064", "H -0.189 -1.889 0.048", "O 2.304 -0.905 -1.753", "O 2.975 -0.222 0.691", "O 1.709 -1.581 2.519", "O 2.156 2.251 0.581", "H -0.870 2.755 -0.896", "H 0.697 2.104 -2.644", "H -1.682 1.714 -2.922", "H -2.621 1.329 1.723", "H -1.824 -0.608 2.921", "H -0.284 1.153 2.287", "H -3.816 -2.418 -0.086", "H -2.925 -2.271 -2.331", "H -4.042 -0.371 -1.347", "H 2.606 -0.660 -0.817", "H 3.928 -0.260 0.854", "H 1.398 -0.555 -1.792", "H 2.207 -1.061 1.798", "H 1.139 -2.194 2.033", "H 2.480 1.288 0.644", "H 1.323 2.265 1.073"], "saddle 1": ["Si 3.288 1.929 -1.634", "O 2.063 0.849 -1.494", "Si 0.771 0.479 -0.456", "Si 1.737 -0.019 1.621", "Si -0.589 2.387 -0.413", "H 0.167 -0.690 -1.133", "O -1.217 -2.603 1.401", "O -1.245 -0.202 0.963", "O -3.151 -0.650 -0.974", "O -2.469 -3.381 -0.744", "H 3.323 2.837 -0.458", "H 3.104 2.742 -2.862", "H 4.581 1.206 -1.725", "H 1.594 -1.456 1.977", "H 3.200 0.284 1.610", "H 1.132 0.788 2.715", "H -0.892 2.810 0.980", "H -1.879 2.185 -1.125", "H 0.101 3.533 -1.077", "H -0.294 -2.888 1.452", "H -1.207 -1.311 1.204", "H -1.438 0.265 1.788", "H -2.516 -0.361 -0.275", "H -3.024 -1.624 -0.988", "H -3.182 -3.969 -0.456", "H -1.958 -3.142 0.105"], "intermediate 1": ["Si -2.970 0.628 0.377", "O -1.453 0.152 0.734", "Si -0.083 -0.715 -0.224", "Si -1.444 -2.491 -0.958", "Si 0.229 1.159 -1.620", "H 0.629 -0.853 1.071", "O 1.402 -1.541 -0.989", "O 2.708 1.745 1.707", "O -0.049 1.854 2.303", "O 3.561 -0.332 0.003", "H -3.984 -0.188 1.099", "H -3.172 2.049 0.773", "H -3.260 0.516 -1.080", "H -2.907 -2.338 -0.706", "H -1.035 -3.767 -0.297", "H -1.284 -2.721 -2.424", "H -0.874 2.164 -1.585", "H 1.481 1.894 -1.273", "H 0.388 0.747 -3.048", "H 1.389 -1.622 -1.954", "H 2.927 0.991 1.115", "H 1.739 1.702 1.860", "H -0.158 1.565 3.221", "H -0.595 1.218 1.769", "H 2.784 -0.819 -0.398", "H 4.032 -0.999 0.525"], "saddle 2": ["Si -0.127 -0.546 -3.541", "O -0.454 0.429 -2.263", "Si 0.095 0.703 -0.694", "Si 1.765 2.337 -0.838", "Si -1.796 1.334 0.529", "H 0.735 1.255 1.387", "O 0.683 -0.824 -0.334", "O -0.893 -2.228 2.949", "O 1.237 -0.742 2.277", "O -1.400 -2.666 0.206", "H -0.837 -0.009 -4.728", "H -0.594 -1.933 -3.287", "H 1.331 -0.581 -3.824", "H 2.076 2.746 -2.245", "H 3.048 1.865 -0.247", "H 1.349 3.571 -0.118", "H -2.010 0.461 1.714", "H -1.646 2.736 1.007", "H -3.064 1.287 -0.265", "H 1.037 -0.934 0.588", "H -1.547 -1.616 3.316", "H -0.084 -1.668 2.785", "H 0.993 0.362 1.880", "H 2.109 -0.691 2.697", "H -0.692 -2.080 -0.132", "H -1.314 -2.567 1.181"], "the products' complex": ["Si -2.208 -0.685 1.761", "O -1.426 0.338 0.743", "Si -0.414 0.447 -0.582", "Si -1.691 -0.294 -2.431", "Si 0.039 2.758 -0.762", "H 1.190 0.901 2.489", "O 1.195 -2.069 1.674", "O 1.377 -2.439 -2.084", "O 0.922 -0.424 -0.413", "O 3.180 0.855 0.154", "H -3.586 -0.176 1.974", "H -2.281 -2.051 1.184", "H -1.510 -0.740 3.067", "H -0.935 -0.177 -3.710", "H -2.943 0.501 -2.590", "H -2.095 -1.722 -2.283", "H 0.956 3.047 -1.901", "H -1.209 3.542 -0.997", "H 0.674 3.301 0.472", "H 1.079 -1.441 0.907", "H 0.744 -3.125 -1.830", "H 1.184 1.234 3.173", "H 1.198 -1.496 2.454", "H 1.198 -1.684 -1.451", "H 2.328 0.373 -0.055", "H 3.034 1.226 1.036"]}, "notes_on_the_results": {"doubts": ["The highest point of the climb is the reactants' complex, and no saddle, so the barrier is only a rough one."]}, "run_times": ["search by a learned potential (OrbMol-v2) plus a model of solvation (26 atoms): 729 s on 32 vCPUs (AMD EPYC).", "convergence of saddles, with the descents to their ends, by B3LYP-D4 in C-PCM water, in PySCF, 4 runs (26 atoms): 486 to 802 s each on 8 vCPUs (AMD EPYC).", "relaxation of the lowest candidates by B3LYP-D4 in C-PCM water, in PySCF, 3 runs (26 atoms): 338 to 625 s each on 8 vCPUs (AMD EPYC, Intel Xeon).", "vibrations by B3LYP-D4 in C-PCM water, in PySCF, 7 runs (15 to 26 atoms): 168 to 750 s each on 16 vCPUs (AMD EPYC, Intel Xeon).", "search by a learned potential (OrbMol-v2) plus a model of solvation, 3 runs (11 to 16 atoms): 137 to 298 s each on 16 vCPUs (AMD EPYC).", "relaxation of the lowest candidates by B3LYP-D4 in C-PCM water, in PySCF, 5 runs (2 to 16 atoms): 12 to 224 s each on 4 vCPUs (AMD EPYC).", "vibrations by B3LYP-D4 in C-PCM water, in PySCF, 3 runs (2 to 11 atoms): 4 to 101 s each on 4 vCPUs (AMD EPYC).", "search by a learned potential (OrbMol-v2) plus a model of solvation, 2 runs (2 to 3 atoms): 10 to 13 s each on 4 vCPUs (AMD EPYC).", "def2-TZVPD single points in PySCF, in four functionals in SMD water, and in ωB97M-V also in C-PCM and a vacuum, 10 runs (2 to 26 atoms): 5 to 940 s each on 4 vCPUs (AMD EPYC, Intel Xeon)."]}